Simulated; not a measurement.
{"formula": "HgZn3O4", "space_group": "Pmn2_1", "property": "phonon spectrum", "method": {"name": "harmonic phonons by finite displacements in r²SCAN", "program": "The DFT code for the forces and phonopy 4.13 for the interpolation, with our own scripts for the force constants and sums", "known_error": "In our tests of r²SCAN on insulators without moments, the highest optical frequency at Γ, without any longitudinal shift, was typically 1.3% from the measured one (91 crystals) and the entropy at 298 K 1.2% (62), with nine in ten within about 6 and 4%, but one soft polar mode was 30% too low."}, "notes": ["The force constants are from frozen waves at 8 distinct wavevectors, on a superlattice that is at least 10 Å across.", "The sums over the modes are given whether or not the crystal survives to each temperature, and leave out anharmonicity and thermal expansion.", "An instability between the calculated wavevectors could be missed, as could a weak one to a uniform strain.", "The Debye temperature is that of a Debye spectrum with the same mean frequency, and can lie far from the usual one, which rests on the sound waves.", "The dispersion's lines are in the reciprocal axes of the conventional cell, and run from Γ up to the wave that doubles the primitive cell. A point with * is interpolated, which is least sure for the lowest branches, and can make a real mode imaginary. Without the LO–TO splitting, its longitudinal modes may be too low at ζ = 0, and any interpolated point is less sure.", "Wavevectors q are in the reciprocal axes of the conventional cell.", "The values leave out spin–orbit coupling.", "The remaining notes are on the crystal's structure and ground state.", "The ground state's two gaps alone don't show whether spin–orbit coupling has inverted the bands.", "The gap of an oxide of Zn, Cd, In or tetravalent Sn in r²SCAN is often half the real one."], "caution": "Some of these results are doubtful; see the notes after them.", "structure": {"cell": {"a": 6.677, "b": 5.777, "c": 5.411}, "sites": [["Hg", "2a", 0, 0.1637, 0], ["Zn", "2a", 0, 0.8217, 0.4977], ["Zn", "4b", 0.2486, 0.336, 0.4956], ["O", "2a", 0, 0.157, 0.4234], ["O", "2a", 0, 0.7935, 0.861], ["O", "4b", 0.2266, 0.6501, 0.3578]], "relaxed_in": "r²SCAN", "starting_structure": "a calculated one from the Alexandria database"}, "values": {"has_imaginary_modes": false, "highest_frequency_cm-1": 551, "optical_frequencies_at_gamma_cm-1": [44, 49, 57, 70, 79, 86, 87, 102, 113, 117, 121, 143, 151, 155, 187, 204, 209, 218, 222, 232, 244, 316, 329, 329, 339, 341, 352, 408, 418, 420, 423, 442, 442, 443, 454, 477, 480, 495, 498, 499, 509, 511, 523, 529, 541], "frequencies_at_zone_boundary_cm-1": {"q = (0, 1/2, 0)": [30, 43, 45, 48, 48, 60, 74, 78, 85, 95, 116, 116, 123, 126, 149, 152, 152, 154, 200, 206, 227, 227, 233, 237, 321, 330, 335, 335, 360, 387, 412, 416, 423, 424, 439, 455, 455, 464, 471, 487, 493, 500, 509, 515, 519, 529, 531, 544], "q = (0, 0, 1/2)": [39, 39, 40, 40, 50, 50, 79, 79, 89, 89, 105, 105, 121, 121, 132, 132, 162, 162, 219, 219, 230, 230, 239, 239, 337, 337, 338, 338, 350, 350, 413, 413, 439, 439, 451, 451, 455, 455, 465, 465, 480, 480, 523, 523, 529, 529, 539, 539], "q = (1/2, 0, 0)": [41, 41, 46, 46, 61, 61, 83, 83, 98, 98, 125, 125, 137, 137, 139, 139, 152, 152, 205, 205, 212, 212, 234, 234, 323, 323, 345, 345, 388, 388, 415, 415, 430, 430, 449, 449, 467, 467, 479, 479, 496, 496, 508, 508, 523, 523, 532, 532], "q = (0, 1/2, 1/2)": [41, 41, 50, 50, 54, 54, 90, 90, 105, 105, 108, 108, 109, 109, 113, 113, 182, 182, 204, 204, 230, 230, 242, 242, 328, 328, 341, 341, 377, 377, 415, 415, 442, 442, 442, 442, 453, 453, 461, 461, 478, 478, 526, 526, 527, 527, 542, 542], "q = (1/2, 0, 1/2)": [47, 47, 47, 47, 56, 56, 93, 93, 99, 99, 105, 105, 133, 133, 136, 136, 170, 170, 197, 197, 226, 226, 236, 236, 323, 323, 348, 348, 381, 381, 426, 426, 429, 429, 453, 453, 458, 458, 469, 469, 476, 476, 524, 524, 532, 532, 532, 532], "q = (1/2, 1/2, 0)": [47, 47, 52, 52, 56, 56, 84, 84, 101, 101, 116, 116, 141, 141, 146, 146, 170, 170, 188, 188, 215, 215, 230, 230, 326, 326, 353, 353, 379, 379, 408, 408, 431, 431, 452, 452, 463, 463, 481, 481, 488, 488, 512, 512, 528, 528, 534, 534], "q = (1/2, 1/2, 1/2)": [48, 48, 52, 52, 55, 55, 103, 103, 107, 107, 110, 110, 116, 116, 118, 118, 200, 200, 206, 206, 212, 212, 228, 228, 322, 322, 354, 354, 388, 388, 418, 418, 440, 440, 445, 445, 456, 456, 463, 463, 474, 474, 522, 522, 532, 532, 538, 538]}, "dispersion_cm-1": {"(ζ, 0, 0)": {"ζ = 0": [0, 0, 0, 44, 49, 57, 70, 79, 86, 87, 102, 113, 117, 121, 143, 151, 155, 187, 204, 209, 218, 222, 232, 244, 316, 329, 329, 339, 341, 352, 408, 418, 420, 423, 442, 442, 443, 454, 477, 480, 495, 498, 499, 509, 511, 523, 529, 541], "ζ = 1/4*": [20, 23, 49, 51, 53, 54, 81, 84, 88, 103, 105, 106, 123, 128, 141, 147, 157, 174, 206, 207, 213, 219, 231, 240, 318, 328, 340, 349, 360, 379, 412, 413, 429, 430, 438, 443, 454, 460, 475, 480, 489, 494, 497, 518, 518, 525, 529, 543], "ζ = 1/2": [41, 41, 46, 46, 61, 61, 83, 83, 98, 98, 125, 125, 137, 137, 139, 139, 152, 152, 205, 205, 212, 212, 234, 234, 323, 323, 345, 345, 388, 388, 415, 415, 430, 430, 449, 449, 467, 467, 479, 479, 496, 496, 508, 508, 523, 523, 532, 532]}, "(0, ζ, 0)": {"ζ = 0": [0, 0, 0, 44, 49, 57, 70, 79, 86, 87, 102, 113, 117, 121, 143, 151, 155, 187, 204, 209, 218, 222, 232, 244, 316, 329, 329, 339, 341, 352, 408, 418, 420, 423, 442, 442, 443, 454, 477, 480, 495, 498, 499, 509, 511, 523, 529, 541], "ζ = 1/4*": [21, 23, 44, 50, 56, 57, 69, 82, 85, 96, 103, 111, 116, 123, 131, 153, 154, 192, 194, 206, 223, 225, 231, 240, 318, 331, 331, 338, 360, 381, 408, 409, 416, 431, 434, 446, 455, 456, 472, 476, 494, 498, 507, 508, 516, 522, 540, 544], "ζ = 1/2": [30, 43, 45, 48, 48, 60, 74, 78, 85, 95, 116, 116, 123, 126, 149, 152, 152, 154, 200, 206, 227, 227, 233, 237, 321, 330, 335, 335, 360, 387, 412, 416, 423, 424, 439, 455, 455, 464, 471, 487, 493, 500, 509, 515, 519, 529, 531, 544]}, "(0, 0, ζ)": {"ζ = 0": [0, 0, 0, 44, 49, 57, 70, 79, 86, 87, 102, 113, 117, 121, 143, 151, 155, 187, 204, 209, 218, 222, 232, 244, 316, 329, 329, 339, 341, 352, 408, 418, 420, 423, 442, 442, 443, 454, 477, 480, 495, 498, 499, 509, 511, 523, 529, 541], "ζ = 1/4*": [26, 27, 43, 46, 50, 57, 73, 81, 82, 101, 101, 105, 119, 120, 134, 140, 140, 197, 201, 219, 223, 227, 237, 237, 327, 333, 339, 344, 346, 353, 410, 417, 418, 429, 445, 447, 450, 453, 475, 478, 481, 494, 495, 514, 521, 526, 535, 550], "ζ = 1/2": [39, 39, 40, 40, 50, 50, 79, 79, 89, 89, 105, 105, 121, 121, 132, 132, 162, 162, 219, 219, 230, 230, 239, 239, 337, 337, 338, 338, 350, 350, 413, 413, 439, 439, 451, 451, 455, 455, 465, 465, 480, 480, 523, 523, 529, 529, 539, 539]}}, "density_of_states": {"bin_width_cm-1": 40, "percent_of_modes": [2, 11, 13, 8, 3, 12, 0, 0, 9, 4, 9, 12, 7, 9]}, "mean_frequency_cm-1": 286, "mean_frequency_by_element_cm-1": {"Hg": 70, "Zn": 180, "O": 419}, "debye_temperature_of_the_mean_frequency_K": 548, "widest_gap_cm-1": 72, "branch_groups": [{"branches": 6, "range_cm-1": [0, 62], "kinetic_energy_percent": {"Hg": 82, "Zn": 13}}, {"branches": 18, "range_cm-1": [69, 244], "kinetic_energy_percent": {"Zn": 86}}, {"branches": 6, "range_cm-1": [316, 393], "kinetic_energy_percent": {"O": 93}}, {"branches": 18, "range_cm-1": [404, 551], "kinetic_energy_percent": {"O": 92}}], "zero_point_energy_meV_per_atom": 53.2, "vibrational_free_energy_meV_per_atom": {"50 K": 53, "100 K": 49, "200 K": 35, "298 K": 12, "600 K": -96, "1000 K": -296}, "vibrational_entropy_J_per_K_mol_atoms": {"50 K": 3.5, "100 K": 8.9, "200 K": 18.4, "298 K": 26.0, "600 K": 41.7, "1000 K": 54.0}, "isochoric_heat_capacity_J_per_K_mol_atoms": {"50 K": 5.5, "100 K": 10.3, "200 K": 17.2, "298 K": 20.6, "600 K": 23.7, "1000 K": 24.5}, "isochoric_specific_heat_at_298_K_J_per_g_K": 0.358, "mean_on_site_force_constant_N_per_m": {"Hg": 105, "Zn": 167, "O": 177}, "rms_displacement_along_one_axis_at_298_K_Å": {"Hg": 0.121, "Zn": 0.095, "O": 0.096}, "rms_displacement_along_one_axis_at_0_K_Å": {"Hg": 0.04, "Zn": 0.044, "O": 0.056}, "rms_displacement_by_axis_at_298_K_Å": {"Hg": {"a": 0.121, "b": 0.122, "c": 0.119}, "Zn": {"a": 0.095, "b": 0.096, "c": 0.095}, "O": {"a": 0.095, "b": 0.097, "c": 0.096}}}, "ground_state": {"method": "r²SCAN", "program": "dft", "energy_above_hull_meV_per_atom": 54, "magnetic_order": "none"}, "notes_on_the_results": {"notes": ["With so small a gap the electrons are smeared by 0.15 eV, as a metal's are, which can put some of them across it.", "The band gap in r²SCAN is too small for Born charges, so the LO–TO splitting is left out near Γ, and the top of each band of modes may be too low. So may the highest frequency, and any gap between the bands may be too wide or not be real.", "The zone's boundary is listed only where a wave doubles the cell. The softest mode there has 73% of its kinetic energy on Hg and 20% on Zn, and moves the atoms mostly along a. Hg moves furthest."]}, "run_times": {"this_property": ["r²SCAN single point, 124 runs: from 23 s (16 atoms, 512 k-points) to 3.0 min (32 atoms, 256 k-points) on 16 vCPUs, summing to 3.4 h.", "phonopy, phonon spectrum and thermal properties from given force constants (16 atoms): 2 s on 4 vCPUs (AMD EPYC).", "phonopy, phonon density of states from given force constants (16 atoms): 2 s on 4 vCPUs (AMD EPYC).", "phonopy, phonon dispersion from given force constants (16 atoms): 1 s on 4 vCPUs (AMD EPYC).", "Together these used 54 vCPU-hours."]}}